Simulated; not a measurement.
{"film": "RuSi", "face": "CsCl-type RuSi(110)", "precursor": "Ru(CO)5", "co_reactants": ["SiHCl3", "H2"], "about": "A calculated cycle of thermal atomic layer deposition (ALD), in growth on one face of the film itself, so it says nothing of nucleation on another material. Its values are calculated, and use a measurement only where they say so. The precursor and the process may never have been tried, and volatility wasn't calculated. * marks an adsorbed species, (g) a gas and (s) a solid. Formulas show which atoms are joined, and no multiple bonds.", "caveat": "In rev-vdW-DF2's tests of this slab with Cl, CO and an adatom, a finer k-mesh than the energies' moved an energy of adsorption by up to 0.03 eV (1.5%), a wider cell (where the site was the same) by 0.02 eV (1.1%), and more held layers by 0.04 eV (2.2%), where the percentages are of those energies' mean size. The film is taken to be this form of the crystal, though it may grow in another, or be amorphous.", "series": ["Thermal ALD on CsCl-type RuSi(110) with SiHCl3 and then H2, in which the metal's precursor changes", "Thermal ALD on CsCl-type RuSi(110) from Ru(CO)5, in which the co-reactant changes", "Thermal ALD from Ru(CO)5 and SiHCl3 and then H2, in which the film or its face changes"], "conditions": "Ru(CO)5 at 10 Pa for 2 s, then SiHCl3 at 100 Pa for 10 s, then H2 at 100 Pa for 10 s, each followed by 5 s in vacuum.", "method": {"slab": "The slab was cut from the crystal at rev-vdW-DF2's lattice (a = 2.931 Å), and is 6.3 Å thick, with its lowest 50% of atoms held and Ru and Si outermost. In rev-vdW-DF2 it had the lowest surface energy of 8 endings of 5 low-index faces that aren't polar, each in its smallest cell, at chemical potentials midway between those of the film's equilibria with its two neighbouring solids.", "dft": "Plane-wave PAW DFT in our DFT code. Each adsorbed fragment and each step was calculated alone on a slab about 11 to 14 Å wide. Learned potentials proposed poses and paths, and rev-vdW-DF2 gave the structures and the adsorbates' harmonic vibrations. r²SCAN+rVV10, optB88-vdW and RPBE are single points on those. optB88-vdW is close kin to rev-vdW-DF2, so their agreement shows little. RPBE has no dispersion, and can leave a molecule unbound on those structures, which acts as a false barrier to its landing, so its kinetics means little for bulky precursors.", "network": "The steps were listed by rule: the loss of each ligand, the scissions of small fragments, chosen transfers of H and of ligands, and the ways to volatile products. A step outside that list may be faster. A metal complex or silane that any of our cycles doses is taken only in the pose in which it lands, even where a step makes it on the face. Some have a form that is lower by 0.2 to about 2 eV, so such a step can be far too slow. No step here joins C* to C2*, which can matter. ", "rates": "Harmonic transition-state theory, on the adsorbates' own modes less a saddle's lowest, with those under 50 cm⁻¹ raised to that, and ideal gases with their full entropy. There's no tunnelling, and equivalent paths count once. Diffusion and a molecule's landing in its adsorbed state are assumed to have no barrier. An atom joins or leaves a solid, with no barrier, as a bare adatom. On a flat face a lone one usually lies well above the solid, so the last ligand may leave more easily at a real step or island. A metal atom can also do so with one of the face's O, as at a kink, and in a further run with one halogen. Either can give etching, which may or may not be real. Where DFT's layers of a compound film's own elements, or of Al or Zn, gather into islands, atoms also pass straight between those and the solids, which can speed etching as well as growth, though a step's values are a lone adatom's. Other atoms first have to leave theirs.", "simulation": "Our own mean-field rate equations, with 15 sites a nm² and nothing fitted to measurements, ran from the clean face for up to 100 cycles. Residues can go on building up for thousands, so even a growth that isn't marked as still changing may later fall, or stop. By-products never return, one with a metal, Si or B but no C or H leaves no faster than its vapour pressure in that functional allows (where it isn't also a reactant, and the calculated solids and 100 Pa of O2 can make it up; RPBE's is often many powers of ten above the others', and can give false etching), and the face keeps its structure. In a cycle, residues stay on top and block the face, and a solid that their chemical potentials favour is only noted. The precursor was also run by itself, on the steps that all its cycles on this face share, and once more with its metal's carbides, nitrides, oxides and phosphides free to grow and one atomic layer of the film within reach. Any carbon of its own can also become graphite, with no barrier, in a third such run, and in no other. In those three its own O, and its N except on a nitride, are crowded as its other fragments are. No other solid has a surface of its own, so the model can miss the growth of an oxide that ends a real window. The cycles ended sooner only where they repeated exactly, or were very slow to integrate. Any others are marked as still changing if their deposit varied by over 5% plus 0.005 atoms a nm² in the last 30, unless they swing. A swing's mean can depend on the time steps. The metal and each calculated compound of the film's two elements can grow, with no barrier to nucleation or to mixing, though a bare metal atom reaches a compound only through its pure solid, and one atomic layer of the earlier film can react in each cycle, or in the whole of a reactant's run by itself. Many windows rest on that depth. Si or B that nothing takes up stays adsorbed, so its dose limits itself by assumption. Bare foreign adatoms that are under 1e-20 a site name no solid, unless the face also holds islands of them, or bare carbon chains. A gas whose solids weren't calculated is assumed to have another halide's vapour pressure: RuCl3 takes RuI3's. In rev-vdW-DF2 at 300 °C, 37 pairs of one metal's like chlorides, bromides and iodides, of which at least one was under 100 Pa, differed by a mean 0.8 powers of ten (6% of the free energy of vaporisation), and Mo's and Rh's fluorides by up to 4.", "crowding": "A fragment's binding weakens as in DFT's layers of it, or of one with the same two or more atoms other than H, and steeply beyond the densest, which a small cell can make too sharp for a large ligand. Any other, and NH3, is raised by the layer's spreading pressure times its van der Waals footprint, and if it's volatile by at most its binding. Any attraction in DFT's layers is left out, unless single atoms gather into islands. A gas with a calculated vapour pressure counts as volatile above 1e-4 Pa, a sharp switch that can itself start or stop the growth. Only this cycle's own layers lend their curves, so another cycle on this face may crowd the same fragment differently. A molecule that may lie on top of the layer takes almost no room, so one that evaporates slowly can pile up past a layer. A metal complex's saddle is raised as its reactants are, and any other by the mean of its two sides. There are no hydrogen bonds between unlike species, so NH3 and H2O are hindered too much. In 5678 of our rev-vdW-DF2 calculations of a fragment or a saddle in a layer of another, made after this rule was chosen, the mean rise was 0.52 eV, and 0.80 eV by this rule, whose mean error was 0.50 eV (77% of the rises' mean size). 40% of those layers were of O, CO, Cl or F, and 75% on pure metals. A full layer can jam, since a step's products need their whole size in it, which can give a false lack of growth. Growth can be very sensitive to those sizes: making one residue 7% smaller cut one cycle's a hundredfold, and giving fragments that differ only in H their own sizes, in place of one, moved some onsets by over 200 K, in several functionals alike. The model also assumes that H crowds only H, that bare metal atoms crowd only each other, that a co-reactant's own O, N, halogen, Si, B, Al or Zn species crowd only each other (but for O beside a halide or oxide precursor), and that all the rest crowd each other. In DFT's layers those groups do crowd each other. The assumption stands in for a real layer's defects and for reactions on top of it, so the groups' amounts can add up to more than a real face holds. One further run has a single group."}, "checks_against_measurements": ["This model missed our pass mark against published processes (70% of each outcome right, and temperatures within 50 K, better than guessing their median and 75% in order). So did an earlier version, whose cases guided its changes. It ran at its own doses, on flat faces, and is fitted to no case, but wasn't built blind to any. Growth counted, self-limited or not, at any temperature that the paper tried, unless one foreign solid stayed favoured. The figures are rev-vdW-DF2's. Its new cases are too few for a pass. Of 6 processes that grew the metal, it grew it in 3, but all of those are just old cases with one more dose. In 6 that grew an oxide or a nitride, it grew no metal, but nothing else either. For 7 precursors, its temperatures of decomposition were a mean 219 K from the published ones (42% of the absolute temperature; +162 K with its sign), or 120 K (23%; +40 K) if their carbon can become graphite, against 85 K for guessing their median. Many of the published ones are only upper bounds, and one is disputed. On the old cases, which are no test of the changes, it grew the metal in 19 of the 24 that did (RPBE in 4, and rev-vdW-DF2 in 2 if every adsorbate crowds every other), and wrongly in 3 of the 11 that didn't. It was off by 78 K (16%; +58 K) in 18 lowest reported temperatures of growth, against 47 K for guessing, and by 267 K (50%; +255 K) in 8 of decomposition, or 126 K (24%; +37 K) with graphite, against 86 K. Temperatures outside 50 to 650 °C count as those ends, and without graphite 9 of the 15 precursors didn't decompose below 650 °C. Most of the processes that grew the metal burn the ligands of Ru, Rh or Ir, and none confirms the model's growth from a chloride, or of a silicide or an aluminide.", "Against the tabulated enthalpies of 26 whole reactions of 12 precursors (halides, carbonyls and RuO₄), for each molecule of precursor, the mean absolute error was 1.57 eV (47% of the mean size) in rev-vdW-DF2, 1.59 (47%) in r²SCAN+rVV10, 1.94 (57%) in optB88-vdW and 1.76 (52%) in RPBE. Every one was too far uphill in every method, so the methods' spread doesn't show this error. VASP repeated three of them in all but RPBE, and was a further 0.05 to 0.36 eV uphill (2% to 13% of the error). In rev-vdW-DF2, 93 differences between them of over 0.3 eV (5.1 on average) were 15% off, and 95% had the right sign. So rev-vdW-DF2 missed our pass mark (0.5 eV and 15%). For 3 that burn two precursors' ligands, the mean absolute error was 5.53 eV (8.9% of the mean size) in rev-vdW-DF2, 4.46 (7.1%) in r²SCAN+rVV10, 5.67 (9.1%) in optB88-vdW and 4.88 (7.8%) in RPBE. So rev-vdW-DF2 missed our pass mark (the same).", "Against 15 barriers of small molecules on Ru, Rh, Ir and NiAl, derived from measurements (three are those of functionals that match molecular beams, one of them RPBE), the mean absolute error was 0.41 eV (46% of the mean size) in rev-vdW-DF2, 0.50 (55%) in r²SCAN+rVV10, 0.35 (39%) in optB88-vdW and 0.16 (18%) in RPBE. On average rev-vdW-DF2 put the 7 from the gas 0.56 eV (77%) too low, the 5 splittings on the surface 0.29 eV (31%) too low and the 3 recombinations 0.28 eV (22%) too high. In rev-vdW-DF2, 29 differences between them of over 0.2 eV (0.87 on average) were 58% off, and 86% had the right sign. So rev-vdW-DF2 missed our pass mark (0.2 eV and 25%, with differences under 50% off and 85% right in sign). RPBE met it. Trends between faces are barely tested. No measured case had a halogen, a precursor or a large ligand, or was on Mo or a silicide.", "Against 9 binding energies of H, O and small molecules on Ru, Rh and Ir, derived from measurements, the mean absolute error was 0.33 eV (29% of the mean size) in rev-vdW-DF2, 0.49 (43%) in r²SCAN+rVV10, 0.33 (29%) in optB88-vdW and 0.29 (25%) in RPBE. In rev-vdW-DF2, all of them were too strong. RPBE's error is mostly that of NH₃ and two alkanes, which it binds too weakly or not at all. In rev-vdW-DF2, 7 differences between them of over 0.2 eV (0.61 on average) were 25% off, and 100% had the right sign. So rev-vdW-DF2 missed our pass mark (0.2 eV and 25%, with differences under 50% off and 85% right in sign). Trends between faces are barely tested. No measured case had a halogen, a precursor or a large ligand, or was on Mo or a compound."], "this_network": {"fragments": 59, "steps": {"with a saddle": 81, "with no saddle on their lowest proposed path": 2, "with an estimated top": 2, "dropped, since a fragment of theirs falls apart by itself": 1}, "layers": 16}, "how_steps_are_given": "Each functional's list is the reaction energy and the barrier (electronic, in eV), and log10 of the rate constant per second at 200, 300 and 400 °C. All are for the bare face, and count from reactants that lie apart, so crowding changes them. A rate is the constant times each reactant's coverage, and a landing's is for one site at its dose's pressure. The bonds and the prefactor are rev-vdW-DF2's, and the prefactor goes with the electronic barrier at 300 °C. The lists of fastest steps rank only scissions, chosen transfers and desorption, and not additions or most other reverse steps, which may be faster.", "cycle": {"simulation": "rev-vdW-DF2's at 100 °C", "outcome": "unlimited growth, off the film's composition, with solid SiO2 favoured", "its last cycle's balance for each Ru atom, to two figures, without traces but with side reactions, which an endless supply of gas can make huge": "Ru(CO)5(g) + 0.35 SiHCl3(g) + 0.31 H2(g) → 0.046 Ru4Si3(s) + 0.19 RuSi(s) + 0.62 Ru(s) + 5 CO(g) + 0.97 HCl(g)", "route": "One closed route along that cycle's net flows, for one unit of Ru. Others run beside it, so its net reaction needn't be the balance. On balance this route takes up no SiHCl3 and H2.", "net": {"reaction": "Ru(CO)5(g) → Ru(s) + 5 CO(g)", "electronic energy, and free energy at 200, 300 and 400 °C with each gas at 1 bar, in eV": {"rev-vdW-DF2": [3.42, 0.5, -0.06, -0.6], "r²SCAN+rVV10": [3.63, 0.71, 0.15, -0.39], "optB88-vdW": [3.33, 0.4, -0.15, -0.7], "RPBE": [3.18, 0.25, -0.3, -0.85]}, "agreement": "The functionals disagree on the sign at 300 °C, where they differ by up to 0.45 eV, or 273% of its mean size.", "by_other_methods": {"about": "Enthalpy at 298 K, partly from measurement. The gases and the solid's free atoms are in each method, in Gaussians, with rev-vdW-DF2's vibrations. The atoms condense by their elements' measured enthalpies of sublimation (CRC Handbook, 2000), and a compound forms from its elements in rev-vdW-DF2. It has no spin–orbit coupling, whose lowering of a heavy atom would put deposition further downhill. No rate or simulation uses it. Against the tabulated enthalpies of 12 reductions of gaseous halides and oxides by H₂, the mean absolute error was 0.46 eV (20% of the mean size) in ωB97M-V, 0.55 (23%) in ωB97M(2) and 0.35 (15%) in CCSD(T). So ωB97M-V missed our pass mark (0.5 eV and 15%). On the 26 reactions by which the slabs' methods were checked, the mean absolute error was 0.72 eV (21% of the mean size) in ωB97M-V, 0.85 (25%) in ωB97M(2) and 0.32 (9.4%) in CCSD(T). On the 3 that burn ligands, the mean absolute error was 1.68 eV (2.7% of the mean size) in ωB97M-V, 1.68 (2.7%) in ωB97M(2) and 0.32 (2.1%) in CCSD(T) (on the 1 that gave a value). No scored case had Rh or Ir.", "enthalpy_at_25_°C_eV": {"CCSD(T)": 1.84, "ωB97M-V": 1.41, "ωB97M(2)": 2.31}}}, "doses": [{"dose": "Ru(CO)5", "sum": "Ru(CO)5(g) → Ru(s) + 5 CO(g)", "steps": [{"step": "Ru(CO)5(g) → Ru(CO)5*", "rev-vdW-DF2": [-2.03, 0.0, 3.7, 3.7, 3.6], "r²SCAN+rVV10": [-2.21, 0.0, 3.7, 3.7, 3.6], "optB88-vdW": [-2.01, 0.0, 3.7, 3.7, 3.6], "RPBE": [-0.44, 0.0, 2.6, 2.0, 1.6]}, {"step": "Ru(CO)5* → Ru(CO)3* + 2 CO*, with no saddle by assumption", "note": "Many starts of Ru(CO)5* fell apart as they relaxed on the learned potential PET-MAD, so the simulation lets it split and rejoin with no saddle, beside any path that has one. DFT didn't test that.", "reaction_energy_eV": {"rev-vdW-DF2": -2.04, "r²SCAN+rVV10": -2.18, "optB88-vdW": -1.95, "RPBE": -2.06}}, {"step": "Ru(CO)3* → Ru(CO)2* + CO*", "rev-vdW-DF2": [-0.2, 0.63, 5.8, 7.0, 7.9], "r²SCAN+rVV10": [-0.27, 0.64, 5.7, 6.9, 7.8], "optB88-vdW": [-0.19, 0.58, 6.4, 7.5, 8.3], "RPBE": [-0.26, 0.46, 7.6, 8.5, 9.2], "bonds_at_the_saddle": "Ru–C 2.52 Å", "log10_prefactor": 12.6}, {"step": "Ru(CO)2* → Ru(CO)* + CO*", "rev-vdW-DF2": [0.44, 0.69, 5.6, 6.9, 7.8], "r²SCAN+rVV10": [0.44, 0.71, 5.4, 6.7, 7.6], "optB88-vdW": [0.41, 0.7, 5.5, 6.8, 7.7], "RPBE": [0.29, 0.77, 4.8, 6.2, 7.2], "bonds_at_the_saddle": "Ru–C 2.29 Å", "log10_prefactor": 13.0}, {"step": "Ru(CO)* → Ru* + CO*", "rev-vdW-DF2": [0.25, 0.47, 7.4, 8.2, 8.8], "r²SCAN+rVV10": [0.13, 0.52, 6.9, 7.8, 8.5], "optB88-vdW": [0.26, 0.52, 6.9, 7.8, 8.5], "RPBE": [0.28, 0.7, 5.0, 6.3, 7.1], "bonds_at_the_saddle": "Ru–C 2.37 Å", "log10_prefactor": 12.4}, {"step": "CO* → CO(g)", "times": "5", "rev-vdW-DF2": [1.77, 1.77, -2.3, 0.8, 3.0], "r²SCAN+rVV10": [1.87, 1.87, -3.4, -0.1, 2.2], "optB88-vdW": [1.72, 1.72, -1.7, 1.3, 3.4], "RPBE": [1.4, 1.4, 1.7, 4.1, 5.7], "log10_prefactor": 16.4}, {"step": "Ru* → Ru(s)", "reaction_energy_eV": {"rev-vdW-DF2": -1.86, "r²SCAN+rVV10": -1.65, "optB88-vdW": -1.77, "RPBE": -1.63}}]}]}, "competing_reactions": {"fastest_steps_of_each_reactant_and_ligand": {"Ru(CO)5*": [{"step": "Ru(CO)5* → Ru(CO)3* + 2 CO*, with no saddle by assumption", "values": "as above"}, {"step": "Ru(CO)5* → Ru(CO)4* + CO*", "note": "In DFT further bonds parted beyond its top.", "rev-vdW-DF2": [-1.64, 0.22, 10.0, 10.4, 10.7], "r²SCAN+rVV10": [-1.78, 0.21, 10.1, 10.5, 10.8], "optB88-vdW": [-1.57, 0.24, 9.8, 10.3, 10.6], "RPBE": [-1.65, 0.26, 9.6, 10.1, 10.4], "bonds_at_the_saddle": "Ru–C 2.48 Å", "log10_prefactor": 12.3}, {"step": "Ru(CO)5* → Ru(CO)5(g)", "rev-vdW-DF2": [2.03, 2.03, -2.9, 0.8, 3.3], "r²SCAN+rVV10": [2.21, 2.21, -4.7, -0.8, 2.0], "optB88-vdW": [2.01, 2.01, -2.7, 0.9, 3.4], "RPBE": [0.44, 0.44, 13.0, 13.1, 13.1], "log10_prefactor": 18.6}], "SiHCl3*": [{"step": "SiHCl3* → SiHCl3(g)", "rev-vdW-DF2": [0.39, 0.39, 12.4, 13.0, 13.1], "r²SCAN+rVV10": [0.52, 0.52, 11.0, 11.8, 12.3], "optB88-vdW": [0.43, 0.43, 12.1, 12.7, 13.0], "RPBE": [-0.53, 0.0, 13.0, 13.1, 13.1], "log10_prefactor": 16.4}, {"step": "SiHCl3* → SiCl3* + H*", "note": "Its top isn't a converged saddle, but is held where a learned potential's was.", "rev-vdW-DF2": [-1.3, 0.03, 11.9, 11.9, 12.0], "r²SCAN+rVV10": [-1.28, 0.07, 11.5, 11.6, 11.7], "optB88-vdW": [-1.22, 0.0, 12.2, 12.2, 12.2], "RPBE": [-1.13, 0.0, 13.0, 13.1, 13.1], "log10_prefactor": 12.2}, {"step": "SiHCl3* → SiHCl2* + Cl*", "note": "Its top is the highest of several saddles.", "rev-vdW-DF2": [-1.06, 0.62, 5.7, 6.9, 7.7], "r²SCAN+rVV10": [-1.02, 0.69, 5.0, 6.3, 7.2], "optB88-vdW": [-0.92, 0.66, 5.3, 6.5, 7.4], "RPBE": [-0.87, 0.96, 2.1, 3.9, 5.1], "bonds_at_the_saddle": "Cl–Si 2.15 Å", "log10_prefactor": 12.3}], "H2*": [{"step": "H2* → 2 H*", "rev-vdW-DF2": [-0.1, 0.09, 12.7, 12.8, 12.8], "r²SCAN+rVV10": [-0.07, 0.09, 12.7, 12.8, 12.8], "optB88-vdW": [-0.12, 0.12, 12.4, 12.5, 12.6], "RPBE": [-0.05, 0.1, 12.6, 12.7, 12.8], "bonds_at_the_saddle": "H–H 1.32 Å", "log10_prefactor": 13.6}, {"step": "H2* → H2(g)", "rev-vdW-DF2": [0.35, 0.35, 11.5, 12.1, 12.4], "r²SCAN+rVV10": [0.48, 0.48, 10.1, 10.9, 11.4], "optB88-vdW": [0.26, 0.26, 12.5, 12.8, 13.1], "RPBE": [0.13, 0.13, 13.0, 13.1, 13.1], "log10_prefactor": 15.1}], "CO*": [{"step": "CO* → CO(g)", "values": "as above"}, {"step": "CO* → C* + O*", "rev-vdW-DF2": [0.97, 2.82, -17.4, -12.3, -8.6], "r²SCAN+rVV10": [0.8, 2.87, -17.9, -12.6, -9.0], "optB88-vdW": [0.95, 2.78, -16.9, -11.9, -8.3], "RPBE": [1.68, 3.33, -22.9, -16.8, -12.5], "bonds_at_the_saddle": "C–O 1.84 Å", "log10_prefactor": 12.5}]}, "the_precursor_alone": {"about": "One dose and purge of the precursor on the clean face at 400 °C, in rev-vdW-DF2's simulation.", "gases_given_off_less_taken_up_per_nm2": {"CO(g)": 650000, "Ru(CO)5(g)": -130000}, "left_on_each_nm2": {}, "one_of_its_routes": "Ru(CO)5(g) → Ru(s) + 5 CO(g)", "steps": [{"step": "Ru(CO)5(g) → Ru(CO)5*", "values": "as above"}, {"step": "Ru(CO)5* → Ru(CO)3* + 2 CO*, with no saddle by assumption", "values": "as above"}, {"step": "Ru(CO)3* → Ru(CO)2* + CO*", "values": "as above"}, {"step": "Ru(CO)2* → Ru(CO)* + CO*", "values": "as above"}, {"step": "Ru(CO)* → Ru* + CO*", "values": "as above"}, {"step": "CO* → CO(g)", "times": "5", "values": "as above"}, {"step": "Ru* → Ru(s)", "values": "as above"}]}, "by_thermodynamics": {"about": "Each reactant's most favourable overall reaction by itself or with the film, whatever its rate, among the calculated solids and this network's gases, by rev-vdW-DF2's free energy at 300 °C.", "Ru(CO)5": {"reaction": "5/2 RuSi(s) + Ru(CO)5(g) → 5/2 SiO2(s) + 7/2 Ru(s) + 5 C(s)", "electronic energy, and free energy at 200, 300 and 400 °C with each gas at 1 bar, in eV": {"rev-vdW-DF2": [-12.07, -10.03, -9.64, -9.24], "r²SCAN+rVV10": [-13.09, -11.05, -10.66, -10.26], "optB88-vdW": [-12.93, -10.88, -10.49, -10.1], "RPBE": [-8.75, -6.7, -6.31, -5.91]}, "agreement": "The functionals agree on the sign at 300 °C, where they differ by up to 4.35 eV, or 47% of its mean size."}, "SiHCl3": {"reaction": "1/2 RuSi(s) + SiHCl3(g) → 1/4 Ru2Si3(s) + 3/4 SiCl4(g) + 1/2 H2(g)", "electronic energy, and free energy at 200, 300 and 400 °C with each gas at 1 bar, in eV": {"rev-vdW-DF2": [-0.15, -0.22, -0.23, -0.24], "r²SCAN+rVV10": [-0.12, -0.19, -0.2, -0.21], "optB88-vdW": [-0.15, -0.21, -0.22, -0.23], "RPBE": [-0.06, -0.13, -0.13, -0.14]}, "agreement": "The functionals agree on the sign at 300 °C, where they differ by up to 0.10 eV, or 51% of its mean size."}, "H2": "none"}, "decomposition_in_the_gas": {"method": "Single points in Gaussian bases in our DFT code, on PBE0-D3(BJ) structures, for the single steps that a search with the learned potential OrbMol-v2 found likeliest. Saddles have transition-state theory's rates, and bonds that break without one a ceiling, from rejoining at every collision. The rates are for 10 Pa of the vapour in 100 Pa of N2, and are forward ones alone, so less is lost where the products rejoin. Surfaces, chains and routes of several steps aren't counted, and can be far faster. Against 5 measured rates of silanes' and aluminium alkyls' eliminations at high pressure, the rates were off by a mean factor of 18.1 in ωB97M-V, 19.8 in PBE0-D3(BJ) and 86.0 in r²SCAN-D4. As free-energy barriers, in ωB97M-V, 8 differences between them of over 0.2 eV (0.68 on average) were 29% off, and 100% had the right sign. So ωB97M-V missed our pass mark (tenfold, with differences under 50% off and 85% right in sign). No transition metal's rate was checked, nor the slowing at low pressure. These rates aren't in the simulation.", "Ru(CO)5": {"fastest_at_400_°C": "Ru(CO)5 → Ru(CO)4 + CO", "log10 of a ceiling on the calculated channels' forward rate per second at 200, 300 and 400 °C": {"ωB97M-V": [3.6, 5.0, 5.8], "PBE0-D3(BJ)": [2.6, 4.4, 5.4], "r²SCAN-D4": [2.2, 4.2, 5.2], "ωB97M(2)": [2.8, 4.5, 5.4], "CCSD(T)": [3.7, 5.1, 5.8]}}, "SiHCl3": {"fastest_at_400_°C": "SiHCl3 → SiCl2 + HCl", "log10 of the calculated channels' forward rate per second at 200, 300 and 400 °C": {"ωB97M-V": [-18.0, -12.5, -8.6], "PBE0-D3(BJ)": [-16.2, -11.0, -7.4], "r²SCAN-D4": [-15.6, -10.5, -7.0], "ωB97M(2)": [-18.8, -13.1, -9.2], "CCSD(T)": [-18.4, -12.8, -8.9]}}, "H2": {"fastest_at_400_°C": "H2 → 2 H", "log10 of a ceiling on the calculated channels' forward rate per second at 200, 300 and 400 °C": {"ωB97M-V": [-39.8, -31.6, -25.8], "PBE0-D3(BJ)": [-38.0, -30.1, -24.5], "r²SCAN-D4": [-39.4, -31.3, -25.6], "ωB97M(2)": [-39.8, -31.6, -25.8], "CCSD(T)": [-40.2, -31.9, -26.1]}}}}, "simulated_growth": {"about": "Simulated every 25 °C. Growth is the metal's atoms a nm² in the last cycle, and counts from 0.15. It's unlimited, as in chemical vapour deposition, if it's over 30 or if a dose of the precursor by itself still deposits over a quarter as much after 200 to 1,900 s of it, on the shared steps, which lack any traps or routes that this cycle's add. That deposit may then still be changing, by tenfold or more. What one reactant deposits otherwise is named at about that share, and etching is a net loss of the metal. Such rates assume an endless supply of gas. Self-limited growth needn't be saturated, since the cycle may clear the residues that stop a reactant by itself. A window is where growth is self-limited, the metal's share of the deposit is within 9 at.% of the film's, the precursor doesn't go on depositing with its residues, and no foreign solid is named. One is named only if it's favoured at the end of every dose (in unlimited growth, of the precursor's), among the elements and the incomplete set of compounds, nearly all binary, that were calculated. The face also has to hold over one atom a nm² of each of its foreign elements, even if only in whole ligands, so a solid may be favoured within a window too. Of several, the one that gains most for each of its atoms is named, though another may be more stable. All four functionals put every checked deposition from a halide, a carbonyl or RuO4 too far uphill, by about half of its enthalpy's mean size, so a lack of growth, or etching, may be false even where they agree.", "doubt": "Any metal from the precursor by itself grows at this compound face's rates, though it would soon cover the face, so such growth may be false. The precursor's carbon has no sink in the model's main runs, so any that stays shuts the face, and limits the growth by assumption. A lack of deposition by the precursor alone, or a window's upper end, is therefore no sign that it's stable. In the other limit, if its carbon can also become graphite with no barrier, which may be too easy, the precursor alone first goes on depositing at 100 °C in rev-vdW-DF2. Only bare C atoms and chains become graphite, so any other fragments can jam the face, and delay that by over 100 K.", "rev-vdW-DF2": {"outcomes": {"50 to 75 °C": "no growth of RuSi", "100 °C": "unlimited growth, off the film's composition, with solid SiO2 favoured", "125 to 250 °C": "unlimited growth, off the film's composition, with solid C favoured", "275 to 300 °C": "unlimited growth, off the film's composition", "325 to 550 °C": "unlimited growth, off the film's composition, with solid C favoured", "575 to 650 °C": "unlimited growth, off the film's composition"}, "°C": [100, 150, 200, 250, 300, 350, 400], "Ru in a cycle": [1.5, 19, 260, 2800, 22000, 110000, 130000], "Si in a cycle": [0.51, 3.3, 3.3, 3.5, 7.5, 48, 320], "Ru from the precursor alone, with no sink for its carbon": [0.74, 19, 260, 2800, 22000, 110000, 130000], "Ru from the precursor alone, if its residues can form solids, and its carbon graphite, with no barrier": [0.74, 19, 260, 2800, 22000, 110000, 130000], "C left in broken ligands by its first dose": [0, 0, 0, 0, 0, 0, 0], "at_75_°C_where_the_cycles_give_no_growth": {"left_on_each_nm2": {"SiCl3*": 3.2, "Ru(CO)2*": 2.1, "Ru(CO)3*": 1.1, "CO*": 0.2}, "most_limiting_step": "CO* → CO(g), in the dose and purge of Ru(CO)5. Its barrier on the bare face is 1.77 eV. Made ten times faster both ways, it raises the growth a few cycles later from 0.13 to 0.55, the most of 20 tried that pile up no residue. Over the last 20 of 200 more cycles the mean growth is 0.55 with that haste, and 0.13 without."}}, "r²SCAN+rVV10": {"outcomes": {"50 °C": "no growth of RuSi", "75 °C": "no growth of RuSi, with solid SiO2 favoured", "100 to 275 °C": "unlimited growth, off the film's composition, with solid C favoured", "300 to 325 °C": "unlimited growth, off the film's composition", "350 to 600 °C": "unlimited growth, off the film's composition, with solid C favoured", "625 to 650 °C": "unlimited growth, off the film's composition"}, "°C": [100, 150, 200, 250, 300, 350, 400], "Ru in a cycle": [0.35, 6.9, 78, 860, 7100, 43000, 130000], "Si in a cycle": [0.021, 1.2, 3.3, 3.3, 4.0, 10, 51], "Ru from the precursor alone, with no sink for its carbon": [0.13, 5.1, 78, 860, 7100, 43000, 130000], "Ru from the precursor alone, if its residues can form solids, and its carbon graphite, with no barrier": [0.13, 5.1, 78, 860, 7100, 43000, 130000], "C left in broken ligands by its first dose": [0, 0, 0, 0, 0, 0, 0], "at_75_°C_where_the_cycles_give_no_growth": {"left_on_each_nm2": {"Ru(CO)2*": 3.2, "SiCl3*": 3.2, "Ru(CO)3*": 0.23, "SiCl2*": 0.1}, "most_limiting_step": "CO* → CO(g), in the dose and purge of Ru(CO)5. Its barrier on the bare face is 1.87 eV. Made ten times faster both ways, it raises the growth a few cycles later from 0.025 to 0.077, the most of 8 tried that pile up no residue. Over the last 20 of 200 more cycles the mean growth is 0.077 with that haste, and 0.025 without."}}, "optB88-vdW": {"outcomes": {"50 °C": "no growth of RuSi", "75 to 100 °C": "unlimited growth, off the film's composition, with solid SiO2 favoured", "125 to 225 °C": "unlimited growth, off the film's composition, with solid C favoured", "250 to 300 °C": "unlimited growth, off the film's composition", "325 to 525 °C": "unlimited growth, off the film's composition, with solid C favoured", "550 to 650 °C": "unlimited growth, off the film's composition"}, "°C": [100, 150, 200, 250, 300, 350, 400], "Ru in a cycle": [1.8, 28, 390, 4200, 31000, 130000, 130000], "Si in a cycle": [0.072, 2.1, 3.3, 3.3, 4.0, 7.5, 3.9], "Ru from the precursor alone, with no sink for its carbon": [1.0, 28, 390, 4200, 31000, 130000, 130000], "Ru from the precursor alone, if its residues can form solids, and its carbon graphite, with no barrier": [1.0, 28, 390, 4200, 31000, 130000, 130000], "C left in broken ligands by its first dose": [0, 0, 0, 0, 0, 0, 0], "at_50_°C_where_the_cycles_give_no_growth": {"left_on_each_nm2": {"SiCl3*": 3.3, "Ru(CO)2*": 2.8, "Ru(CO)3*": 0.61}, "most_limiting_step": "CO* → CO(g), in the dose and purge of Ru(CO)5. Its barrier on the bare face is 1.72 eV. Made ten times faster both ways, it raises the growth a few cycles later from 0.017 to 0.048, the most of 5 tried that pile up no residue. Over the last 20 of 200 more cycles the mean growth is 0.048 with that haste, and 0.017 without."}}, "RPBE": {"outcomes": {"50 °C": "no growth of RuSi", "75 to 650 °C": "unlimited growth, off the film's composition"}, "°C": [100, 150, 200, 250, 300, 350, 400], "Ru in a cycle": [3.8, 29, 170, 610, 1300, 840, 560], "Si in a cycle": [0, 0, 0, 0.016, 0.045, 0.055, 0.01], "Ru from the precursor alone, with no sink for its carbon": [2.3, 29, 170, 610, 1300, 840, 560], "Ru from the precursor alone, if its residues can form solids, and its carbon graphite, with no barrier": [2.3, 29, 170, 610, 1300, 840, 560], "C left in broken ligands by its first dose": [0, 0, 0, 0, 0, 0, 0], "at_50_°C_where_the_cycles_give_no_growth": {"left_on_each_nm2": {"Ru(CO)2*": 3.4, "CO*": 0.11}, "most_limiting_step": "Ru(CO)* → Ru* + CO*, in the dose and purge of SiHCl3. Its barrier on the bare face is 0.70 eV. Made ten times faster both ways, it raises the growth a few cycles later from 0.12 to 0.29, the most of 6 tried that pile up no residue. Over the last 20 of 200 more cycles the mean growth is 0.29 with that haste, and 0.12 without. It makes a bare adatom, which real growth may not need."}}, "rev-vdW-DF2, if every adsorbate crowds every other": {"50 °C": "no growth of RuSi, with solid SiO2 favoured", "75 °C": "no growth of RuSi", "100 °C": "unlimited growth, off the film's composition, with solid SiO2 favoured", "125 °C": "unlimited growth, off the film's composition, with solid C favoured", "150 to 300 °C": "unlimited growth, off the film's composition", "325 to 550 °C": "unlimited growth, off the film's composition, with solid C favoured", "575 to 650 °C": "unlimited growth, off the film's composition"}, "rev-vdW-DF2, if a metal atom can join or leave the film with one halogen, as at a kink": {"50 to 75 °C": "no growth of RuSi", "100 °C": "unlimited growth, off the film's composition, with solid SiO2 favoured", "125 to 250 °C": "unlimited growth, off the film's composition, with solid C favoured", "275 to 300 °C": "unlimited growth, off the film's composition", "325 to 550 °C": "unlimited growth, off the film's composition, with solid C favoured", "575 to 650 °C": "unlimited growth, off the film's composition"}}, "one_simulated_cycle": {"about": "Cycle 100 of rev-vdW-DF2's simulation at 100 °C, on each nm². Only the largest amounts are given.", "doses": [{"dose": "Ru(CO)5", "gases_given_off_less_taken_up": {"CO(g)": 7.6, "Ru(CO)5(g)": -1.5}, "left_after_its_purge": {"SiCl3*": 2.7, "Ru(CO)2*": 2.3, "CO*": 0.85, "Ru(CO)3*": 0.6, "Cl*": 0.27}, "change_in_solids": {"Ru(s)": 0.66, "RuSi(s)": -0.1, "Ru4Si3(s)": 0.039}}, {"dose": "SiHCl3", "gases_given_off_less_taken_up": {"SiHCl3(g)": -0.55, "H2(g)": 0.26, "HCl(g)": 0.036, "SiCl4(g)": 0.035, "CO(g)": 0.025}, "left_after_its_purge": {"SiCl3*": 3.2, "CO*": 1.7, "Ru(CO)2*": 1.6, "Ru(CO)3*": 0.81, "Cl*": 0.16}, "change_in_solids": {"Ru(s)": 0.55}}, {"dose": "H2", "gases_given_off_less_taken_up": {"HCl(g)": 1.5, "H2(g)": -0.73, "CO(g)": 0.039, "SiHCl3(g)": 0.0064}, "left_after_its_purge": {"SiCl3*": 2.7, "CO*": 2.1, "Ru(CO)2*": 1.2, "Ru(CO)3*": 0.86, "Cl*": 0.21}, "change_in_solids": {"RuSi(s)": 0.39, "Ru(s)": -0.26, "Ru4Si3(s)": 0.032}}]}, "simulated_window_up_to_400_°C": {"rev-vdW-DF2": "none", "r²SCAN+rVV10": "none", "optB88-vdW": "none", "RPBE": "none", "agreement": "No functional has one.", "rev-vdW-DF2, if every adsorbate crowds every other": "none", "rev-vdW-DF2, if a metal atom can join or leave the film with one halogen, as at a kink": "none"}}